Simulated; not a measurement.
{"step": "cyclo[CCH2CH2CHCHCH2CH2CH]* + O* → cyclo[CCH2CH2CHCHCHCH2CH]* + OH*", "face": "Rh(211)", "about": "Part of a network of reactions for the thermal atomic layer deposition of Rh on itself. The slab was cut from the crystal at rev-vdW-DF2's lattice (a = 3.811 Å), and is 8.4 Å thick, with its lowest 50% of atoms held. It has (111) terraces three atoms wide, between (100) steps. In rev-vdW-DF2's tests of this slab with Cl, CO and an adatom, a finer k-mesh than the energies' moved an energy of adsorption by up to 0.02 eV (1.3%), a wider cell (where the site was the same) by 0.006 eV (0.4%), and more held layers by 0.03 eV (1.7%), where the percentages are of those energies' mean size. The clean slab has no moment in rev-vdW-DF2, but r²SCAN+rVV10 has a magnetic state that is 2 meV an atom lower, which isn't used.", "method": "Plane-wave PAW DFT in our DFT code. rev-vdW-DF2 made the structures and vibrations, from starts that learned potentials proposed, and r²SCAN+rVV10, optB88-vdW and RPBE are single points on those structures. optB88-vdW is close kin to rev-vdW-DF2, so their agreement shows little, and RPBE has no dispersion, so it binds large fragments too weakly. A star marks what is adsorbed. Each fragment is alone in its cell on a clean face, where a film that grows is crowded and rough. Energies are electronic, with no zero-point energy unless they say so. The slab is Rh72, with its lowest 36 atoms held, in a cell of 1.07 nm² by 25 Å, with a dipole correction. Its k-mesh is 2×2 shifted for structures and 3×3 for energies, which are extrapolated from a Gaussian smearing of 0.2 eV. Each energy had a search for lower electronic states. rev-vdW-DF2's also tested for a magnet, and the other methods have spin only where it found one. Wavenumbers are with the slab held still, so by the reduced mass the stretch of a bond to one of its atoms is too low, by up to about half where that atom is much the lighter. Reactants and products are each at their lowest found, and apart, from runs that aren't among those timed here. Atoms count as bonded within 1.22 times the sum of their covalent radii plus 0.1 Å, and hollows of different stacking aren't told apart.", "search": "The learned potential PET-MAD began 18 scans and 40 guesses with the bonds half made, and refined the lowest, which it also tried at 24 other places. Another learned potential climbed from 32 copies of the lowest tops. DFT tried 4 of the lowest paths, and a lower one may exist. Moves between sites and conformers are taken to be faster than the step. One calculator jumped between all these structures, which is the likely cause of any warning on its trajectory's energy.", "known_errors": ["Against 15 barriers of small molecules on Ru, Rh, Ir and NiAl, derived from measurements (three are those of functionals that match molecular beams, one of them RPBE), the mean absolute error was 0.41 eV (46% of the mean size) in rev-vdW-DF2, 0.50 (55%) in r²SCAN+rVV10, 0.35 (39%) in optB88-vdW and 0.16 (18%) in RPBE. On average rev-vdW-DF2 put the 7 from the gas 0.56 eV (77%) too low, the 5 splittings on the surface 0.29 eV (31%) too low and the 3 recombinations 0.28 eV (22%) too high. In rev-vdW-DF2, 29 differences between them of over 0.2 eV (0.87 on average) were 58% off, and 86% had the right sign. So rev-vdW-DF2 missed our pass mark (0.2 eV and 25%, with differences under 50% off and 85% right in sign). RPBE met it. Trends between faces are barely tested. No measured case had a halogen, a precursor or a large ligand, or was on Mo or a silicide.", "A random 162 steps were searched again on PET-MAD alone, about three times as hard and from another seed. In rev-vdW-DF2 its top was over 0.1 eV lower (about 14% of a typical barrier) in 24, and that much higher in 11. Only 10 of the lower ones were converged saddles that lead to the products, and those were at most 0.5 eV lower.", "As a test of the program alone, VASP made r²SCAN+rVV10 single points on the same structures for 1099 steps of smaller fragments without spin. Its barriers differed from our DFT code's by a mean 0.004 eV (0.6% of their mean size), and by at most 0.03."], "outcome": "The top is a saddle that was converged on DFT's forces, with a negative curvature along its mode. DFT relaxations from its two sides gave the structures before and after it. Those could stop at 0.05 eV/Å, so either may be a shelf and no true minimum.", "top_above_the_reactants_eV": {"rev-vdW-DF2": 1.52, "r²SCAN+rVV10": 1.58, "optB88-vdW": 1.54, "RPBE": 1.81, "range": "0.29 eV, 18% of their mean size (0.06 eV without RPBE)"}, "reaction_energy_eV": {"rev-vdW-DF2": -0.42, "r²SCAN+rVV10": -0.46, "optB88-vdW": -0.43, "RPBE": -0.29, "range": "0.17 eV, 43% of their mean size (0.04 eV without RPBE)", "signs": "agree"}, "rates": {"about": "By transition-state theory, at kT/h over the highest in free energy of the top and the two sides, with no tunnelling, diffusion or count of equivalent paths. Where two fragments meet, a constant is per site, and is to be multiplied by both coverages. The adsorbate's atoms vibrate harmonically on a rigid slab, with imaginary modes and those under 50 cm⁻¹ raised to that, which understates the entropy of what is loosely bound.", "°C": [200, 300, 400], "forward": {"rev-vdW-DF2_zero_point_change_to_the_top_eV": -0.14, "rev-vdW-DF2_prefactor_over_the_top_at_300_°C_per_s": "1.7e+12", "log10_rate_constant_per_s": {"rev-vdW-DF2": [-2.5, 0.1, 1.9], "r²SCAN+rVV10": [-3.1, -0.4, 1.5], "optB88-vdW": [-2.7, -0.1, 1.8], "RPBE": [-5.5, -2.4, -0.2], "range": [3.0, 2.5, 2.1], "range_without_RPBE": [0.6, 0.5, 0.4]}}, "backward": {"rev-vdW-DF2_zero_point_change_to_the_top_eV": -0.14, "rev-vdW-DF2_prefactor_over_the_top_at_300_°C_per_s": "1.9e+12", "log10_rate_constant_per_s": {"rev-vdW-DF2": [-7.0, -3.6, -1.2], "r²SCAN+rVV10": [-8.0, -4.4, -1.9], "optB88-vdW": [-7.2, -3.8, -1.4], "RPBE": [-8.6, -4.9, -2.4], "range": [1.6, 1.3, 1.2], "range_without_RPBE": [1.0, 0.8, 0.7]}}}, "in_rev-vdW-DF2": {"apart": {"cyclo[CCH2CH2CHCHCH2CH2CH]*": "C to 2 Rh (×3); H to 1 Rh (×2); C to 1 Rh", "O*": "O to 2 Rh", "cyclo[CCH2CH2CHCHCHCH2CH]*": "C to 2 Rh; C to 1 Rh (×4)", "OH*": "O to 2 Rh"}, "along_the_path": {"before": {"eV_against_the_top_on_the_structures_mesh": -0.98, "parting_C7–H9_Å": 1.1, "forming_H9–O20_Å": 2.86, "bonded": "C to 2 Rh (×2); C to 1 Rh (×2); H to 1 Rh; O to 3 Rh"}, "top": {"eV_against_the_top_on_the_structures_mesh": 0.0, "parting_C7–H9_Å": 1.37, "forming_H9–O20_Å": 1.24, "bonded": "C to 2 Rh (×2); C to 1 Rh (×2); H to 1 Rh; O to 2 Rh"}, "after": {"eV_against_the_top_on_the_structures_mesh": -1.03, "parting_C7–H9_Å": 2.58, "forming_H9–O20_Å": 0.98, "bonded": "C to 2 Rh (×2); C to 1 Rh (×3); O to 2 Rh"}}, "at_the_top": {"bonds_to_the_slab_Å": {"C1–Rh(s)": [2.04, 2.09], "C2–Rh(s)": [2.1], "C10–Rh(s)": [2.27], "C12–Rh(s)": [2.17, 2.42], "H13–Rh(s)": [1.98], "O20–Rh(s)": [1.98, 2.02]}, "own_bonds_Å": {"C1–C2": 1.47, "C2–C4": 1.54, "C4–C7": 1.52, "C7–H9": 1.37, "C7–C10": 1.44, "C10–C12": 1.45, "C12–C14": 1.53, "C1–C17": 1.52, "C14–C17": 1.54, "H9–O20": 1.24}, "bader_charge_e": -0.8, "bader_charges_e": {"C1": -0.19, "C2": -0.09, "C4": 0.04, "C7": -0.12, "C10": -0.08, "C12": -0.14, "C14": 0.06, "C17": 0.04, "O20": -0.83}, "work_function_eV": {"clean": 5.15, "with_it": 4.28}, "d_band_centre_of_the_bonded_atoms_when_clean_eV": -1.7, "largest_move_of_a_slab_atom_Å": 0.13, "wavenumbers_cm-1": "1444i 103 112 133 198 210 239 271 293 317 355 365 402 419 468 513 542 618 651 665 756 784 804 826 840 898 910 944 967 973 1003 1049 1076 1088 1125 1147 1168 1179 1191 1205 1243 1284 1288 1300 1310 1365 1398 1401 1430 1439 2527 2771 2873 2903 2915 2947 2963 2973 2986 3006", "structure_Å": "C1 0.00 0.00 1.25; C2 -0.52 1.22 1.88; H3 -1.58 1.13 2.19; C4 0.31 1.92 2.97; H5 0.35 1.26 3.86; H6 -0.24 2.82 3.29; C7 1.69 2.35 2.52; H8 2.16 3.15 3.12; H9 1.34 3.20 1.50; C10 2.65 1.43 1.97; H11 3.61 1.90 1.69; C12 2.66 -0.01 1.92; H13 3.73 -0.38 1.88; C14 1.76 -0.90 2.78; H15 2.28 -1.85 2.98; H16 1.61 -0.42 3.76; C17 0.41 -1.19 2.10; H18 -0.38 -1.43 2.84; H19 0.52 -2.10 1.46; O20 0.60 3.80 0.71; Rh(s) -0.82 -0.23 -0.60; Rh(s) 1.64 0.62 0.11; Rh(s) -0.57 2.32 0.09; Rh(s) 3.74 -1.08 0.03; Rh(s) 0.97 4.09 -1.26"}}, "run_times": ["a search for a fragment's poses with the learned potential PET-MAD (91 atoms): 694 s on 16 vCPUs (AMD EPYC).", "a search for a step's saddles with the learned potential PET-MAD (92 atoms): 1,239 s on 16 vCPUs (Intel Xeon).", "rev-vdW-DF2 search for a saddle and its ends in our DFT code, with the learned potential PET-MAD choosing the steps, 2 runs (92 atoms): 1,183 to 1,492 s each on 16 vCPUs (AMD EPYC, Intel Xeon).", "rev-vdW-DF2 relaxation of a slab in our DFT code (72 atoms): 34 s on 16 vCPUs (AMD EPYC).", "rev-vdW-DF2 single point on a slab in our DFT code, with a search for lower electronic states, 3 runs (72 to 92 atoms): 25 to 629 s each on 16 vCPUs (AMD EPYC, Intel Xeon).", "r²SCAN+rVV10 single point on a slab in our DFT code, with a search for lower electronic states, 2 runs (72 to 92 atoms): 122 to 171 s each on 16 vCPUs (AMD EPYC).", "optB88-vdW single point on a slab in our DFT code, with a search for lower electronic states, 2 runs (72 to 92 atoms): 38 to 56 s each on 16 vCPUs (AMD EPYC).", "RPBE single point on a slab in our DFT code, with a search for lower electronic states, 2 runs (72 to 92 atoms): 29 to 56 s each on 16 vCPUs (AMD EPYC).", "searches for saddles and their ends with a learned potential, and not DFT (92 atoms): 18 s on one shared H100.", "rev-vdW-DF2 force constants of an adsorbate by finite differences in our DFT code, 4 runs (92 atoms): 697 to 2,226 s each on 16 vCPUs (AMD EPYC, Intel Xeon)."]}